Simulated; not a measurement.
{"formula": "Al2Se2BrCl", "space_group": "Cm", "property": "Bader charges", "method": {"name": "r²SCAN+rVV10, with Bader's analysis of the density", "program": "our DFT code", "known_error": "In our tests on over 100 crystals, our DFT code's and VASP's mean charges of an element differed by 0.01 e in the median, and by about 0.3 e at most, in perchlorates, where our DFT code's match a calculation with all the electrons."}, "notes": ["A Bader charge is not an oxidation state: in a salt it's usually smaller, and in an alloy it also counts how the atoms share the space.", "Our own script averages the atoms' charges, and gives any maximum of the density on a bond between two like atoms of a non-metal or metalloid to those atoms.", "The remaining notes are on the crystal's structure and ground state.", "The gap in r²SCAN+rVV10 is typically 20 to 30% too narrow, by our tests."], "values": {"mean_charges_e": {"Al": 2.29, "Se": -1.48, "Br": -0.79, "Cl": -0.83}, "mean_basin_volumes_Å3": {"Al": 5.8, "Se": 38.4, "Br": 39.0, "Cl": 35.1}}, "structure": {"cell": {"a": 14.298, "b": 3.799, "c": 6.752, "beta": 117.53}, "sites": [["Al", "2a", 0, 0, 0], ["Al", "2a", 0.3521, 0, 0.1012], ["Se", "2a", 0.544, 0, 0.2509], ["Se", "2a", 0.8072, 0, 0.8506], ["Br", "2a", 0.2935, 0, 0.3591], ["Cl", "2a", 0.0571, 0, 0.7634]], "relaxed_in": "r²SCAN+rVV10", "starting_structure": "a calculated one from the Open Quantum Materials Database"}, "ground_state": {"method": "r²SCAN+rVV10", "program": "our DFT code", "energy_above_hull_meV_per_atom": 9, "magnetic_order": "none"}, "run_times": {"this_property": ["Our DFT code, r²SCAN+rVV10 single point with Bader charges (6 atoms, 240 k-points): 16 s on 4 vCPUs (AMD EPYC)."]}}